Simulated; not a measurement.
{"fragment": "cyclo[CH(SiH3)CHCHCHCH]", "formula": "SiC5H8", "face": "PtSi(011)", "about": "Part of a network of reactions for the thermal atomic layer deposition of PtSi on itself. The slab was cut from the crystal at rev-vdW-DF2's lattice (a = 5.657, b = 3.626, c = 5.967 Å), and is 8.2 Å thick, with its lowest 50% of atoms held and Si outermost. In rev-vdW-DF2 it had the lowest surface energy of 37 endings of 9 low-index faces that aren't polar, each in its smallest cell, at chemical potentials midway between those of the film's equilibria with its two neighbouring solids. In rev-vdW-DF2's tests of this slab with Cl, CO and an adatom, a finer k-mesh than the energies' moved an energy of adsorption by up to 0.02 eV (1.4%), and more held layers by 0.11 eV (9.7%), where the percentages are of those energies' mean size.", "method": "Plane-wave PAW DFT. rev-vdW-DF2 made the structures and vibrations, from starts that learned potentials proposed, and r²SCAN+rVV10, optB88-vdW and RPBE are single points on those structures. optB88-vdW is close kin to rev-vdW-DF2, so their agreement shows little, and RPBE has no dispersion, so it binds large fragments too weakly. A star marks what is adsorbed. Each fragment is alone in its cell on a clean face, where a film that grows is crowded and rough. Energies are electronic, with no zero-point energy unless they say so. The slab is Pt48Si48, with its lowest 48 atoms held, in a cell of 1.58 nm² by 25 Å, with a dipole correction. Its k-mesh is 2×2 shifted for structures and 2×2 shifted for energies, which are extrapolated from a Gaussian smearing of 0.2 eV. Each energy had a search for lower electronic states. rev-vdW-DF2's also tested for a magnet, and the other methods have spin only where it found one. Free molecules and solids were relaxed in rev-vdW-DF2 too, in cells and meshes of their own, and each method has one cutoff for them and the slab. Atoms count as bonded within 1.22 times the sum of their covalent radii plus 0.1 Å, and hollows of different stacking aren't told apart. Wavenumbers are with the slab held still, so by the reduced mass the stretch of a bond to one of its atoms is too low, by up to about half where that atom is much the lighter.", "search": "The learned potential PET-MAD relaxed 112 starts, which were made by bringing the free molecule down onto the face, so a form that lies behind a barrier isn't among them. It then tried 96 changes to the lowest. Another learned potential relaxed 144 more starts. DFT relaxed 3 of the proposed structures.", "known_errors": ["Against 9 binding energies of H, O and small molecules on Ru, Rh and Ir, derived from measurements, the mean absolute error was 0.33 eV (29% of the mean size) in rev-vdW-DF2, 0.49 (43%) in r²SCAN+rVV10, 0.33 (29%) in optB88-vdW and 0.29 (25%) in RPBE. In rev-vdW-DF2, all of them were too strong. RPBE's error is mostly that of NH₃ and two alkanes, which it binds too weakly or not at all. In rev-vdW-DF2, 7 differences between them of over 0.2 eV (0.61 on average) were 25% off, and 100% had the right sign. So rev-vdW-DF2 missed our pass mark (0.2 eV and 25%, with differences under 50% off and 85% right in sign). Trends between faces are barely tested. No measured case had a halogen, a precursor or a large ligand, or was on Mo or a compound.", "A random 75 early fragments were searched again, about three times as hard and from another seed. In rev-vdW-DF2 that found a state over 0.1 eV lower (3% of a mean formation energy) in 6 of them, by at most 0.8 eV. The larger ones among them had had about 50 to 65 starts on PET-MAD, where later ones have 112."], "first_starts_that_became_something_else_on_PET-MAD": {"[CH]1[CH][CH]2[SiH2][CH]2[CH]1* + H*": 5}, "adsorption_energy_eV": {"reaction": "cyclo[CH(SiH3)CHCHCHCH](g) → cyclo[CH(SiH3)CHCHCHCH]*", "rev-vdW-DF2": -2.02, "r²SCAN+rVV10": -2.38, "optB88-vdW": -2.03, "RPBE": -0.94, "range": "1.44 eV, 78% of their mean size (0.36 eV without RPBE)", "signs": "agree"}, "formation_energy_eV": {"reaction": "SiH4(g) + 5 CH4(g) → cyclo[CH(SiH3)CHCHCHCH]* + 8 H2(g)", "rev-vdW-DF2": 3.97, "r²SCAN+rVV10": 4.38, "optB88-vdW": 3.94, "RPBE": 5.73, "range": "1.79 eV, 40% of their mean size (0.44 eV without RPBE)", "signs": "agree"}, "desorption": {"about": "Whole, by detailed balance with an ideal gas, assuming that every collision sticks with no barrier, on 15 sites a nm². It may react sooner. The adsorbate's atoms vibrate harmonically on a rigid slab, with imaginary modes and those under 50 cm⁻¹ raised to that, which understates the entropy of what is loosely bound.", "°C": [200, 300, 400], "rev-vdW-DF2_zero_point_change_on_adsorbing_eV": 0.04, "free_energy_of_adsorption_at_10_Pa_eV": {"rev-vdW-DF2": [-0.59, -0.3, -0.01], "r²SCAN+rVV10": [-0.95, -0.66, -0.38], "optB88-vdW": [-0.6, -0.31, -0.02], "RPBE": [0.49, 0.78, 1.06]}, "log10_rate_constant_per_s": {"rev-vdW-DF2": [-2.3, 1.3, 3.8], "r²SCAN+rVV10": [-6.2, -2.0, 1.0], "optB88-vdW": [-2.4, 1.2, 3.7], "RPBE": [9.1, 10.7, 11.8], "range": [15.3, 12.7, 10.8], "range_without_RPBE": [3.9, 3.3, 2.8]}}, "in_rev-vdW-DF2": {"bonded": "C to 1 Si (×2)", "bonds_to_the_slab_Å": {"C7–Si(s)": [1.94], "C13–Si(s)": [1.96]}, "own_bonds_Å": {"Si1–H2": 1.49, "Si1–H3": 1.49, "Si1–H4": 1.49, "Si1–C5": 1.9, "C5–C7": 1.57, "C7–C9": 1.5, "C9–C11": 1.35, "C5–C13": 1.56, "C11–C13": 1.5}, "bader_charge_e": -1.04, "bader_charges_e": {"Si1": 2.65, "C5": -0.64, "C7": -0.59, "C9": -0.04, "C11": -0.05, "C13": -0.57}, "work_function_eV": {"clean": 5.07, "with_it": 4.72}, "largest_move_of_a_slab_atom_Å": 0.11, "wavenumbers_cm-1": "49 85 116 130 142 201 219 227 361 529 544 588 675 728 751 766 790 881 884 895 916 921 925 960 990 1046 1080 1097 1138 1160 1213 1224 1314 1537 2150 2163 2165 2895 2940 2957 3092 3111", "poses_and_their_eV_above_it_on_the_structures_mesh": [["C to 1 Si (×2)", 0.0], ["C to 1 Si (×2)", 0.22]], "structure_Å": "Si1 0.00 0.00 3.93; H2 -1.45 -0.24 4.20; H3 0.33 1.44 4.14; H4 0.82 -0.84 4.85; C5 0.37 -0.45 2.12; H6 -0.26 0.22 1.50; C7 1.89 -0.28 1.81; H8 2.40 0.47 2.44; C9 2.42 -1.68 1.98; H10 3.48 -1.91 2.02; C11 1.42 -2.59 2.01; H12 1.57 -3.67 2.07; C13 0.07 -1.96 1.85; H14 -0.72 -2.39 2.48; Si(s) 2.09 0.23 -0.05; Si(s) -0.32 -2.29 -0.04"}, "run_times": ["a search for a fragment's poses with the learned potential PET-MAD (110 atoms): 1,026 s on 16 vCPUs (AMD EPYC).", "relaxations with a learned potential, and not DFT (110 atoms): 31 s on one shared H100.", "rev-vdW-DF2 relaxation of a slab, 4 runs (96 to 110 atoms): 43 to 307 s each on 16 vCPUs (AMD EPYC, Intel Xeon).", "rev-vdW-DF2 single point on a slab, with a search for lower electronic states, 3 runs (96 to 110 atoms): 25 to 492 s each on 16 vCPUs (AMD EPYC, Intel Xeon).", "r²SCAN+rVV10 single point on a slab, with a search for lower electronic states, 2 runs (96 to 110 atoms): 137 to 508 s each on 16 vCPUs (AMD EPYC, Intel Xeon).", "optB88-vdW single point on a slab, with a search for lower electronic states, 2 runs (96 to 110 atoms): 42 to 72 s each on 16 vCPUs (AMD EPYC, Intel Xeon).", "RPBE single point on a slab, with a search for lower electronic states, 2 runs (96 to 110 atoms): 25 to 38 s each on 16 vCPUs (AMD EPYC).", "rev-vdW-DF2 force constants of an adsorbate by finite differences in the DFT code, 3 runs (110 atoms): 479 to 902 s each on 16 vCPUs (AMD EPYC)."]}